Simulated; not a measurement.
{"step": "CHOH* → CH* + OH*", "face": "Al₃Ti(110)", "about": "Part of a network of reactions for the thermal atomic layer deposition of Al3Ti on itself. The slab was cut from the crystal at rev-vdW-DF2's lattice (a = 3.833, c = 8.610 Å), and is 8.1 Å thick, with its lowest 57% of atoms held and Al outermost. In rev-vdW-DF2 it had the lowest surface energy of 23 endings of 9 low-index faces that aren't polar, each in its smallest cell, at chemical potentials midway between those of the film's equilibria with its two neighbouring solids. In rev-vdW-DF2's tests of this slab with Cl, CO and an adatom, a finer k-mesh than the energies' moved an energy of adsorption by up to 0.03 eV (1.9%), a wider cell (where the site was the same) by 0.007 eV (0.5%), and more held layers by 0.07 eV (4.5%), where the percentages are of those energies' mean size.", "method": "Plane-wave PAW DFT in our DFT code. rev-vdW-DF2 made the structures and vibrations, from starts that learned potentials proposed, and r²SCAN+rVV10, optB88-vdW and RPBE are single points on those structures. optB88-vdW is close kin to rev-vdW-DF2, so their agreement shows little, and RPBE has no dispersion, so it binds large fragments too weakly. A star marks what is adsorbed. Each fragment is alone in its cell on a clean face, where a film that grows is crowded and rough. Energies are electronic, with no zero-point energy unless they say so. The slab is Al66Ti18, with its lowest 48 atoms held, in a cell of 1.40 nm² by 22.5 Å, with a dipole correction. Its k-mesh is 2×2 shifted for structures and 3×3 shifted for energies, which are extrapolated from a Gaussian smearing of 0.2 eV. Each energy had a search for lower electronic states. rev-vdW-DF2's also tested for a magnet, and the other methods have spin only where it found one. Wavenumbers are with the slab held still, so by the reduced mass the stretch of a bond to one of its atoms is too low, by up to about half where that atom is much the lighter. Reactants and products are each at their lowest found, and apart, from runs that aren't among those timed here. Atoms count as bonded within 1.22 times the sum of their covalent radii plus 0.1 Å, and hollows of different stacking aren't told apart.", "search": "The learned potential PET-MAD began 18 scans and 40 guesses with the bonds half made, and refined the lowest, which it also tried at 24 other places. Another learned potential climbed from 32 copies of the lowest tops. DFT tried 2 of the lowest paths, and a lower one may exist. Moves between sites and conformers are taken to be faster than the step. One calculator jumped between all these structures, which is the likely cause of any warning on its trajectory's energy.", "known_errors": ["Against 15 barriers of small molecules on Ru, Rh, Ir and NiAl, derived from measurements (three are those of functionals that match molecular beams, one of them RPBE), the mean absolute error was 0.41 eV (46% of the mean size) in rev-vdW-DF2, 0.50 (55%) in r²SCAN+rVV10, 0.35 (39%) in optB88-vdW and 0.16 (18%) in RPBE. On average rev-vdW-DF2 put the 7 from the gas 0.56 eV (77%) too low, the 5 splittings on the surface 0.29 eV (31%) too low and the 3 recombinations 0.28 eV (22%) too high. In rev-vdW-DF2, 29 differences between them of over 0.2 eV (0.87 on average) were 58% off, and 86% had the right sign. So rev-vdW-DF2 missed our pass mark (0.2 eV and 25%, with differences under 50% off and 85% right in sign). RPBE met it. Trends between faces are barely tested. No measured case had a halogen, a precursor or a large ligand, or was on Mo or a silicide.", "A random 162 steps were searched again on PET-MAD alone, about three times as hard and from another seed. In rev-vdW-DF2 its top was over 0.1 eV lower (about 14% of a typical barrier) in 24, and that much higher in 11. Only 10 of the lower ones were converged saddles that lead to the products, and those were at most 0.5 eV lower.", "As a test of the program alone, VASP made r²SCAN+rVV10 single points on the same structures for 1099 steps of smaller fragments without spin. Its barriers differed from our DFT code's by a mean 0.004 eV (0.6% of their mean size), and by at most 0.03."], "outcome": "The top is a saddle that was converged on DFT's forces, with a negative curvature along its mode. DFT relaxations from its two sides gave the structures before and after it. Those could stop at 0.05 eV/Å, so either may be a shelf and no true minimum.", "top_above_the_reactants_eV": {"rev-vdW-DF2": 0.01, "r²SCAN+rVV10": 0.03, "optB88-vdW": 0.01, "RPBE": 0.01, "range": "0.02 eV, of values near zero (0.02 eV without RPBE)"}, "reaction_energy_eV": {"rev-vdW-DF2": -1.91, "r²SCAN+rVV10": -2.03, "optB88-vdW": -1.93, "RPBE": -1.83, "range": "0.20 eV, 10% of their mean size (0.12 eV without RPBE)", "signs": "agree"}, "rates": {"about": "By transition-state theory, at kT/h over the highest in free energy of the top and the two sides, with no tunnelling, diffusion or count of equivalent paths. Where two fragments meet, a constant is per site, and is to be multiplied by both coverages. The adsorbate's atoms vibrate harmonically on a rigid slab, with imaginary modes and those under 50 cm⁻¹ raised to that, which understates the entropy of what is loosely bound.", "°C": [200, 300, 400], "forward": {"rev-vdW-DF2_zero_point_change_to_the_top_eV": -0.03, "rev-vdW-DF2_prefactor_over_the_top_at_300_°C_per_s": "6.0e+12", "log10_rate_constant_per_s": {"rev-vdW-DF2": [13.0, 13.0, 13.0], "r²SCAN+rVV10": [12.7, 12.8, 12.8], "optB88-vdW": [13.0, 13.0, 13.0], "RPBE": [12.9, 12.9, 12.9], "range": [0.3, 0.2, 0.2], "range_without_RPBE": [0.3, 0.2, 0.2]}}, "backward": {"rev-vdW-DF2_zero_point_change_to_the_top_eV": 0.0, "rev-vdW-DF2_prefactor_over_the_top_at_300_°C_per_s": "8.8e+12", "log10_rate_constant_per_s": {"rev-vdW-DF2": [-7.6, -4.0, -1.4], "r²SCAN+rVV10": [-9.1, -5.2, -2.5], "optB88-vdW": [-7.7, -4.1, -1.6], "RPBE": [-6.7, -3.3, -0.8], "range": [2.4, 1.9, 1.7], "range_without_RPBE": [1.5, 1.2, 1.1]}}}, "in_rev-vdW-DF2": {"apart": {"CHOH*": "C to 2 Al and 1 Ti; O to 1 Al", "CH*": "C to 3 Al and 1 Ti", "OH*": "O to 2 Al"}, "along_the_path": {"before": {"eV_against_the_top_on_the_structures_mesh": -0.01, "parting_C1–O3_Å": 1.62, "bonded": "C to 2 Al and 1 Ti; O to 1 Al"}, "top": {"eV_against_the_top_on_the_structures_mesh": 0.0, "parting_C1–O3_Å": 1.73, "bonded": "C to 2 Al and 1 Ti; O to 1 Al"}, "after": {"eV_against_the_top_on_the_structures_mesh": -2.0, "parting_C1–O3_Å": 3.13, "bonded": "C to 2 Al and 1 Ti; O to 2 Al"}}, "at_the_top": {"bonds_to_the_slab_Å": {"C1–Al(s)": [1.99, 2.37], "C1–Ti(s)": [2.17], "O3–Al(s)": [1.86]}, "own_bonds_Å": {"C1–H2": 1.1, "C1–O3": 1.73, "O3–H4": 0.98}, "bader_charge_e": -1.61, "bader_charges_e": {"C1": -1.03, "H2": 0.04, "O3": -1.17, "H4": 0.55}, "work_function_eV": {"clean": 4.3, "with_it": 4.18}, "d_band_centre_of_the_bonded_atoms_when_clean_eV": 1.23, "largest_move_of_a_slab_atom_Å": 0.25, "wavenumbers_cm-1": "247i 124 166 398 431 460 602 680 875 1098 3001 3562", "structure_Å": "C1 0.00 0.00 0.82; H2 -0.49 0.52 1.65; O3 1.27 -0.72 1.75; H4 1.81 0.03 2.06; Ti(s) 0.34 0.85 -1.16; Al(s) -1.17 -1.44 0.09; Al(s) 1.82 -1.32 0.08"}}, "run_times": ["a search for a fragment's poses with the learned potential PET-MAD (88 atoms): 148 s on 16 vCPUs (AMD EPYC).", "a search for a step's saddles with the learned potential PET-MAD (88 atoms): 1,030 s on 16 vCPUs (Intel Xeon).", "rev-vdW-DF2 search for a saddle and its ends in our DFT code, with the learned potential PET-MAD choosing the steps, 2 runs (88 atoms): 365 to 392 s each on 16 vCPUs (AMD EPYC).", "rev-vdW-DF2 relaxation of a slab in our DFT code (84 atoms): 22 s on 16 vCPUs (AMD EPYC).", "rev-vdW-DF2 single point on a slab in our DFT code, with a search for lower electronic states, 3 runs (84 to 88 atoms): 23 to 285 s each on 16 vCPUs (AMD EPYC).", "r²SCAN+rVV10 single point on a slab in our DFT code, with a search for lower electronic states, 2 runs (84 to 88 atoms): 110 to 506 s each on 16 vCPUs (AMD EPYC, Intel Xeon).", "optB88-vdW single point on a slab in our DFT code, with a search for lower electronic states, 2 runs (84 to 88 atoms): 43 to 64 s each on 16 vCPUs (AMD EPYC, Intel Xeon).", "RPBE single point on a slab in our DFT code, with a search for lower electronic states, 2 runs (84 to 88 atoms): 29 to 31 s each on 16 vCPUs (AMD EPYC).", "searches for saddles and their ends with a learned potential, and not DFT (88 atoms): 19 s on one shared H100.", "rev-vdW-DF2 force constants of an adsorbate by finite differences in our DFT code (88 atoms): 313 s on 16 vCPUs (AMD EPYC)."]}